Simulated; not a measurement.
{"material": "amorphous B₆₂H₂₁Si₁₇ at 2.170 g/cm³", "family": "covalent amorphous films", "design": {"base": "B", "second": "H", "second_percent": 21, "third": "Si", "third_percent": 17, "fourth": null, "fourth_percent": 0, "packing": 98}, "nominal_atomic_percent": {"B": 62.0, "H": 21.0, "Si": 17.0}, "method": "One cell of this glass, which learned potentials quenched from the melt and DFT then relaxed. One cell's values scatter about the glass's. Springs hindered gas molecules from forming while it was hot, and where there is Si they also hinder any O from bonding to C or H. The density is an input. So fast a quench leaves far more dangling bonds than a real film has, and the composition may really crystallise or unmix. VASP then calculated the cells in r²SCAN+rVV10 at one k-point, without spin. A cell counts as relaxed if no force is over 0.15 eV/Å. A learned potential proposes how the ions follow a strain or a field, and directions in which it slides are pinned. That can leave one cell's modulus a fifth too high. The moduli are Voigt's averages, an upper bound. Neighbours are counted within 0.4 Å of the sum of their covalent radii but not across four-membered rings, and their means are over the atoms other than hydrogen. The mean bond length averages each kind of bond's median, and leaves out bonds to hydrogen. The formation energy is from the elements' crystals and molecules, whose runs had their own cutoff and k-meshes, with no correction. The electrons' responses are plain r²SCAN's. The spectrum is of independent electrons on a finer mesh, with the empty bands raised by HSE06's shift. The index is at 633 nm, from ε∞ in a finite field, with that spectrum's dispersion. A defect's absorption can pull a cell's index below √ε∞.", "check_against_measurements": {"summary": "Against measurements on deposited films, at their measured densities, this method's mean error, and its root-mean-square error in a change, were: Young's modulus 15% high and 31% (9 cases, and 4 with no value); index 31% high and 76% (10 cases, and 7 with no value); dielectric constant κ 4% low and 23% (13 cases, and 1 with no value). Over amorphous materials of all sorts, they were 1% high and 2% for 50 bond lengths, and 1% high and 13% for 53 coordination numbers. The index did no better than predicting no change. No formation energy or thermal conductivity was compared.", "properties": {"Young's modulus": {"bar": "missed, with an error in a change of 31%, against a bar of 22% and 143% for predicting no change", "least_change_taken_as_resolved": "37%"}, "dielectric constant κ": {"bar": "missed, with an error in a change of 23%, against a bar of 15% and 40% for predicting no change", "least_change_taken_as_resolved": "27%"}, "mean bond length": {"bar": "missed, with an error in a change of 2.7% among films, against a bar of 2% and 22% for predicting no change", "least_change_taken_as_resolved": "4%"}, "mean coordination number": {"bar": "missed, with an error in a change of 13% (15% among films), against a bar of 10% and 69% for predicting no change", "least_change_taken_as_resolved": "17%"}}, "failed": {"refractive index": "an error in a change of 76%, against a bar of 3.5% and 18% for predicting no change"}}, "atoms_in_the_cell": {"B": 73, "H": 25, "Si": 20}, "density_g_per_cm3": 2.17, "youngs_modulus_gpa": 146.525, "mean_coordination": 5.538, "mean_bond_length_angstrom": 1.871, "formation_energy_ev_per_atom": 0.167, "pressure_gpa": 4.167, "bulk_modulus_gpa": 104.95, "shear_modulus_gpa": 57.809, "hse06_gap_between_levels_at_gamma_ev": 0.461, "failures": ["It gave no response to a field. Its gap in r²SCAN is under 0.25 eV, which is too narrow for a finite field."], "structure_from_the_learned_potential": {"cubic_cell_side_angstrom": 10.174, "positions_angstrom": {"B": [[9.985, 4.5, 0.593], [2.257, 7.286, 9.259], [8.141, 7.74, 0.182], [8.557, 2.207, 4.714], [3.989, 6.033, 2.494], [8.864, 4.642, 9.286], [0.134, 4.073, 3.187], [2.066, 5.064, 5.134], [1.617, 8.93, 8.832], [4.117, 7.4, 9.334], [9.692, 3.628, 7.916], [8.701, 9.31, 5.354], [4.186, 9.963, 8.073], [9.907, 3.139, 1.674], [4.479, 6.41, 4.18], [9.101, 5.314, 3.33], [5.916, 2.19, 1.792], [3.072, 4.497, 2.45], [7.607, 4.87, 3.939], [0.42, 2.356, 8.868], [7.133, 8.939, 4.557], [9.422, 7.766, 5.545], [3.103, 7.718, 6.498], [1.63, 4.736, 3.447], [8.628, 2.039, 1.788], [6.437, 1.069, 6.175], [3.089, 7.223, 3.456], [3.046, 3.943, 4.189], [1.668, 7.507, 7.675], [1.711, 9.011, 6.901], [7.397, 3.703, 9.837], [5.418, 1.105, 4.767], [6.243, 1.183, 3.117], [2.217, 6.043, 2.45], [3.236, 9.567, 6.447], [5.65, 9.823, 3.812], [3.856, 5.12, 5.215], [7.579, 1.945, 9.191], [9.522, 7.092, 2.833], [7.259, 2.389, 0.781], [8.017, 3.456, 8.244], [7.697, 4.911, 2.266], [4.72, 8.815, 6.738], [7.351, 9.744, 6.299], [2.886, 8.531, 0.02], [9.177, 3.903, 4.589], [9.029, 2.057, 7.962], [9.31, 1.03, 9.233], [4.609, 7.257, 7.546], [9.33, 6.582, 4.444], [0.464, 4.114, 9.234], [8.656, 9.683, 3.637], [1.649, 6.46, 4.084], [0.876, 3.069, 0.372], [8.334, 3.816, 1.173], [7.138, 9.859, 2.922], [2.934, 10.053, 9.404], [4.462, 4.73, 3.596], [4.393, 9.206, 9.757], [9.758, 2.427, 3.436], [8.334, 1.04, 0.428], [9.892, 8.821, 2.781], [8.072, 1.227, 3.312], [0.407, 7.67, 4.122], [10.063, 1.544, 0.663], [2.449, 0.092, 7.797], [5.753, 9.7, 5.607], [9.379, 7.728, 1.335], [7.391, 3.563, 4.968], [3.098, 6.598, 7.933], [5.217, 8.578, 8.408], [6.884, 1.999, 4.55], [3.015, 6.667, 5.167]], "H": [[4.702, 6.325, 1.601], [6.366, 8.664, 8.66], [0.603, 0.687, 1.058], [0.681, 9.272, 2.222], [6.369, 4.318, 9.811], [2.722, 0.815, 10.096], [4.818, 2.238, 1.307], [4.682, 6.604, 10.003], [4.755, 0.824, 7.909], [7.219, 6.877, 7.941], [2.579, 8.501, 1.161], [4.772, 9.214, 3.303], [4.227, 4.463, 8.794], [6.561, 7.496, 2.579], [5.114, 9.641, 0.44], [3.254, 0.019, 5.43], [7.126, 5.884, 4.456], [4.389, 4.659, 6.169], [3.007, 5.44, 7.777], [7.412, 9.172, 7.334], [0.554, 9.128, 9.293], [3.049, 8.388, 3.238], [1.363, 4.777, 8.843], [9.463, 10.097, 8.86], [1.579, 6.496, 9.917]], "Si": [[1.869, 2.86, 5.733], [3.605, 1.94, 4.322], [2.809, 3.053, 1.018], [6.242, 7.156, 4.862], [1.113, 1.236, 4.101], [6.109, 3.787, 3.055], [8.741, 1.063, 6.251], [2.765, 1.086, 2.394], [6.151, 6.174, 6.985], [7.443, 6.722, 1.68], [2.151, 2.038, 7.893], [0.628, 6.213, 1.259], [7.754, 9.428, 1.04], [6.751, 4.0, 6.809], [0.569, 9.375, 5.267], [0.105, 4.529, 6.197], [10.092, 6.763, 7.079], [5.963, 2.03, 7.977], [8.544, 6.59, 8.827], [3.959, 3.029, 9.037]]}}, "structure_relaxed_by_dft": {"cubic_cell_side_angstrom": 10.174, "positions_angstrom": {"B": [[9.97, 4.492, 0.569], [2.249, 7.338, 9.3], [8.206, 7.76, 0.24], [8.55, 2.21, 4.708], [3.987, 6.013, 2.519], [8.882, 4.658, 9.25], [0.078, 4.125, 3.185], [2.037, 5.093, 5.15], [1.673, 8.956, 8.866], [4.166, 7.377, 9.371], [9.707, 3.649, 7.877], [8.674, 9.313, 5.387], [4.319, 9.929, 8.204], [9.901, 3.147, 1.641], [4.435, 6.43, 4.206], [9.016, 5.472, 3.161], [5.875, 2.204, 1.785], [3.067, 4.475, 2.489], [7.623, 5.002, 3.954], [0.437, 2.361, 8.839], [7.132, 8.965, 4.563], [9.395, 7.723, 5.608], [3.015, 7.695, 6.519], [1.611, 4.732, 3.459], [8.599, 2.061, 1.778], [6.475, 1.102, 6.181], [3.06, 7.22, 3.459], [3.025, 3.938, 4.231], [1.663, 7.518, 7.754], [1.73, 9.032, 6.891], [7.398, 3.739, 9.821], [5.427, 1.133, 4.78], [6.217, 1.169, 3.073], [2.224, 6.025, 2.434], [3.215, 9.435, 6.314], [5.663, 9.84, 3.844], [3.823, 5.127, 5.247], [7.587, 1.991, 9.184], [9.71, 7.018, 2.901], [7.23, 2.461, 0.772], [8.036, 3.489, 8.235], [7.61, 4.934, 2.23], [4.728, 8.91, 6.782], [7.362, 9.792, 6.38], [3.009, 8.471, 0.072], [9.224, 3.825, 4.584], [9.07, 2.061, 7.957], [9.271, 1.031, 9.231], [4.594, 7.2, 7.626], [9.082, 6.612, 4.464], [0.472, 4.11, 9.229], [8.642, 9.616, 3.671], [1.616, 6.433, 4.044], [0.879, 3.024, 0.334], [8.336, 3.855, 1.16], [7.164, 9.889, 2.925], [3.064, 10.043, 9.404], [4.458, 4.722, 3.637], [4.488, 9.144, 9.824], [9.732, 2.454, 3.419], [8.299, 1.071, 0.425], [9.864, 8.715, 2.864], [8.074, 1.276, 3.274], [0.376, 7.637, 4.193], [10.009, 1.546, 0.679], [2.539, 0.075, 7.807], [5.785, 9.729, 5.628], [9.433, 7.612, 1.391], [7.412, 3.619, 4.909], [3.094, 6.591, 7.92], [5.286, 8.528, 8.382], [6.883, 2.063, 4.477], [2.965, 6.677, 5.172]], "H": [[4.712, 6.29, 1.626], [6.439, 8.56, 8.616], [0.542, 0.682, 1.091], [0.548, 9.11, 2.099], [6.378, 4.374, 9.757], [2.886, 0.835, 10.071], [4.783, 2.243, 1.28], [4.736, 6.538, 9.99], [4.874, 0.819, 8.058], [7.329, 6.81, 7.857], [2.73, 8.436, 1.222], [4.815, 9.185, 3.331], [4.179, 4.505, 8.706], [6.549, 7.53, 2.553], [5.24, 9.541, 0.513], [3.199, 10.014, 5.265], [6.8, 5.841, 4.336], [4.384, 4.729, 6.225], [2.922, 5.437, 7.753], [7.468, 9.339, 7.472], [0.639, 9.221, 9.363], [3.017, 8.383, 3.231], [1.359, 4.798, 8.829], [9.398, 10.093, 8.841], [1.503, 6.508, 9.869]], "Si": [[1.861, 2.788, 5.703], [3.61, 1.924, 4.262], [2.814, 3.076, 1.012], [6.164, 7.234, 4.891], [1.109, 1.189, 4.045], [6.109, 3.789, 3.078], [8.698, 1.095, 6.274], [2.744, 1.074, 2.333], [6.128, 6.187, 6.991], [7.272, 6.691, 1.566], [2.181, 2.013, 7.871], [0.72, 6.177, 1.151], [7.683, 9.482, 1.039], [6.793, 4.021, 6.764], [0.553, 9.368, 5.291], [0.153, 4.547, 6.169], [10.128, 6.781, 7.138], [5.972, 2.041, 7.991], [8.596, 6.61, 8.855], [3.939, 3.092, 9.047]]}}, "run_times": ["melt and quenches on learned NEPs in LAMMPS, and an anneal on PET-MAD-S 1.6, 6 runs (116 to 118 atoms): 3,557 to 6,649 s each on 4 vCPUs (AMD EPYC, Intel Xeon).", "r²SCAN+rVV10 relaxation in VASP, 6 runs (116 to 118 atoms): 428 to 698 s each on 16 vCPUs (AMD EPYC, Intel Xeon).", "r²SCAN response to a field in VASP, with no result: 50 s on 16 vCPUs (AMD EPYC).", "r²SCAN+rVV10 elastic constants in VASP, 6 runs (116 to 118 atoms): 459 to 845 s each on 16 vCPUs (AMD EPYC, Intel Xeon).", "HSE06 levels in VASP, 4 runs (116 to 118 atoms): 38 to 64 s each on 16 vCPUs (AMD EPYC, Intel Xeon).", "r²SCAN optical spectrum in VASP, 4 runs (116 to 118 atoms): 186 to 243 s each on 16 vCPUs (AMD EPYC, Intel Xeon).", "r²SCAN response to a field in VASP, 3 runs (116 to 118 atoms): 591 to 994 s each on 16 vCPUs (AMD EPYC, Intel Xeon).", "r²SCAN+rVV10 force constants in VASP, 3 runs (116 to 118 atoms): 463 to 515 s each on 16 vCPUs (AMD EPYC)."]}